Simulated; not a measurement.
{"formula": "IrSn4", "space_group": "Ccce", "property": "surface energy and work function", "of": {"face": "(0 1 0)", "termination": "2 Sn, with Ir at 1.47 Å beneath it as cut"}, "method": {"name": "r²SCAN on a slab", "program": "dft", "known_error": "In our r²SCAN tests, work functions were 0.2 eV too low on average and up to 0.7 (37 faces of 16 crystals), and five elements' mean surface energies within 21% of measurement; compounds' are untested."}, "notes": ["The surface stress is rough: in our test on one face of a metal, it went from 0.8 to 1.9 N/m with the mesh and the thickness.", "The cut breaks 10.0 Sn–Sn (2.99 Å) bonds per nm², for the two new faces together.", "The slab is bare and stoichiometric. A learned potential (PET-OMat) chose its cut and starting positions, from which r²SCAN relaxed it. A reconstruction may have been missed, and no other thickness was tried.", "The values leave out spin–orbit coupling.", "The remaining notes are on the crystal's structure and ground state.", "A real form can lie above another if it is made at high pressure or temperature. DFT can also misrank two forms, as r²SCAN puts rutile above anatase, and hcp Co above bcc.", "r²SCAN puts grey tin, the reference for Sn, about 0.1 eV per atom too far below white tin, the metal (against the real difference in Mehl et al., arXiv:2010.07168). So a metal's formation energy can be about 0.1 eV too high for each Sn atom, as our fit to measured intermetallics also finds, with a wide scatter. That changes its energy above the hull only where elemental Sn is a competing phase."], "caution": "The crystal's structure or ground state is in some doubt; see the notes after the results.", "structure": {"origin_choice": 2, "cell": {"a": 6.328, "b": 11.552, "c": 6.341}, "sites": [["Ir", "4a", 0, 0.25, 0.25], ["Sn", "16i", 0.1761, 0.1228, 0.5748]], "relaxed_in": "r²SCAN", "starting_structure": "a calculated one from the Materials Project", "slab": {"atoms": 30, "thickness_A": 17.3, "surface_cell": {"a": 6.33, "b": 6.34, "gamma": 90.0}}}, "values": {"surface_energy_J_per_m2": 0.65, "work_function_eV": 4.46, "tensile_surface_stress_averaged_over_directions_N_per_m": -0.8, "outer_atoms_move_out_from_slab_middle_A": {"Sn": 0.05}}, "ground_state": {"method": "r²SCAN", "program": "dft", "energy_above_hull_meV_per_atom": 31, "magnetic_order": "none"}, "notes_on_the_results": {"notes": ["The remaining notes are on the crystal's structure and ground state.", "Another structure of this formula, one built by analogy with a form of RhSn₄, in space group P3_121, lies 18 meV per atom below the crystal."]}, "run_times": {"this_property": ["The learned potential PET-OMat, first guess at the structure, which DFT may not use (10 atoms): 8 s on 4 vCPUs (Intel Xeon).", "The learned potential PET-OMat, screening and relaxations of candidate slabs, 3 runs (at most 112 atoms): from 44 s (1 face) to 3.0 min (14 faces) on 16 vCPUs, summing to 5.2 min.", "r²SCAN relaxation in a fixed cell, 3 runs (36 k-points, cell with vacuum, 7 steps): from 1.8 min (20 atoms) to 5.1 min (30 atoms) on 16 vCPUs (AMD EPYC), summing to 9.6 min.", "r²SCAN single point, 6 runs: from 9 s (10 atoms, 891 k-points) to 84 s (30 atoms, 81 k-points, cell with vacuum) on 16 vCPUs (AMD EPYC), summing to 3.3 min.", "Together these used 4.8 vCPU-hours.", "These runs were for 3 cuts of its faces together."]}}